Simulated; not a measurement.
{"reaction": "TaCl4 → TaCl3 + Cl", "what": "Loss of Cl from tantalum tetrachloride as a radical, in the gas", "about": "Each species is calculated as one uncharged molecule in vacuum, in its lowest form found, whatever its form in a real solid, liquid or vapour. Molecules are chosen to fill series, and some have never been made.", "series": ["Loss of Cl from MCl4 as a radical, in the gas", "Loss of X from TaX4 as a radical, in the gas", "Loss of Cl from TaClₙ as a radical, in the gas"], "method": {"program": "The DFT code, in Gaussian basis sets, with all electrons and scalar relativity (X2C).", "structures": "Shapes, conformers and spins were searched with the learned potential OrbMol-v2. The lowest few of each spin were then relaxed in PBE0-D3(BJ), which also gave the harmonic vibrations. That used x2c-TZVPPall on C and H, and the energies' basis on other atoms.", "energies": "Single points on those structures, each with a search for lower electronic states, in x2c-TZVPPall (quadruple zeta from K on) with added diffuse functions, and with no counterpoise correction. Open shells are unrestricted, and so is a singlet where that lowers it. Each species has the spin that is lowest in ωB97M-V, which is the main method. ωB97M(2) is a double hybrid. Its second-order term can fail badly for a partly filled d shell, above all in the first row.", "CCSD(T)": "On restricted Hartree–Fock orbitals, in x2c-TZVPPall, plus MP2's change on going to x2c-QZVPPall with added diffuse functions. Hf to Hg instead have cc-pwCVTZ-PP and cc-pwCVQZ-PP, with core potentials. The valence is correlated, with any shells just under it, and the rest is frozen. It isn't extrapolated to a complete basis.", "thermal_terms": "An ideal gas at 1 bar, of rigid rotors with PBE0-D3(BJ)'s unscaled harmonic vibrations. The entropy of modes under about 100 cm⁻¹ is damped by Grimme's formula. Only one conformer counts, so entropies and free energies of floppy molecules are rough. All the methods share these terms, and the spin–orbit shift.", "charges_and_bond_orders": "Intrinsic charges and spin populations come from the DFT code's own form of intrinsic atomic orbitals, and bond orders are Wiberg–Mayer indices in similar orbitals.", "spin_orbit_coupling": "Its shift is that of self-consistent two-component PBE0, in a triple-zeta basis with spin–orbit core potentials on heavy atoms. A light degenerate radical has its first-order lowering instead, and a free F, Cl or Br atom has its hydride's shift plus that lowering (an atom's from the DFT code's built-in PBE atom)."}, "check_against_measurements": "On 30 measured transition metals' bond enthalpies (nearly all to F, Cl or methyl, and none of them to Zr or Hf), ωB97M-V is off by a mean of 18 kJ/mol (4.8%), and passes the marks that were set beforehand. Its changes between like molecules are 23% off, and 47 of the 49 clear ones have the right sign. The other methods' mean errors are PBE0-D3(BJ) 3.7%, r²SCAN-D4 6.2%, ωB97M(2) 5.3%, CCSD(T) 3.8% on 25. CCSD(T)'s leaves out 1 case with a free Cu atom or opposed spins, withheld by a rule made after this check showed that such values can be far off.", "check_of_the_search": "Of 139 random reactions that were searched again, with 2.5 times the effort and other random starts, 0 of 263 species and 2 of 32 saddles came out over 4 kJ/mol lower. The largest fall in a barrier was 41 kJ/mol (13%). The reaction enthalpies moved by a mean of 0.1 kJ/mol (0.04%). That leaves out 1 whose repeat hadn't ended.", "doubts": ["Some of these results are doubtful; see the notes after them."], "products_less_reactants": {"enthalpy_at_298_K_kJ_per_mol": {"ωB97M-V": 417.5, "PBE0-D3(BJ)": 430.7, "r²SCAN-D4": 433.8, "ωB97M(2)": 419.8, "CCSD(T)": 409.5}, "agreement": "The 5 values agree on its sign. They span 24 kJ/mol, or 6% of ωB97M-V's.", "its_parts_kJ_per_mol": {"ωB97M-V electronic energy": 434.2, "spin–orbit shift": -14.6, "PBE0-D3(BJ) zero-point energy": -4.3, "heating to 298 K": 2.2}, "PBE0-D3(BJ)_entropy_at_298_K_J_per_mol_K": 125, "ωB97M-V_Gibbs_energy_at_1_bar_kJ_per_mol": {"298 K": 380, "500 K": 355, "700 K": 329}, "D3(BJ)_dispersion's_part_of_PBE0's_value_kJ_per_mol": 8.0}, "the_broken_bond_in_PBE0-D3(BJ)": {"ligand": "Cl", "distances_Å": {"Ta–Cl": 2.266}, "bond_order": 1.06, "relaxed_force_constant_N_per_m": 278, "ligand's_intrinsic_charge_e": -0.29, "ligand's_Bader_charge_e": -0.56, "electronic_energy_to_part_the_unrelaxed_fragments_kJ_per_mol": 496, "their_relaxation_afterwards_kJ_per_mol": {"the rest": -50, "the ligand": 0}}, "ceilings_on_the_rate": {"method": "A rough ceiling, as no path was searched: the equilibrium constant, times the rate at which the two products would rejoin if every collision of hard spheres 5 Å across did so, and at most kT/h. A barrier to rejoining, a change of spin or the need to line up makes the real rate lower, perhaps by powers of ten. It's the forward rate alone, in the high-pressure limit, so a small molecule at a reactor's pressure can be far slower, and a surface far faster. The rates aren't checked against measurements, and an error of 10 kJ/mol changes one 8-fold at 300 °C. The methods share their entropies, whose error can be tenfold too, and isn't in the spread.", "200 °C": {"log10_of_the_rate_per_s": {"ωB97M-V": -29.7, "PBE0-D3(BJ)": -31.1, "r²SCAN-D4": -31.5, "ωB97M(2)": -29.9, "CCSD(T)": -28.8}, "spread_across_methods_in_powers_of_ten": 2.7, "in_ωB97M-V": {"set_by": "the products' parting", "ΔH_kJ_per_mol": 417, "log10_of_the_prefactor_of_exp(−ΔH/RT)_per_s": 16.4}}, "300 °C": {"log10_of_the_rate_per_s": {"ωB97M-V": -21.7, "PBE0-D3(BJ)": -22.9, "r²SCAN-D4": -23.2, "ωB97M(2)": -21.9, "CCSD(T)": -21.0}, "spread_across_methods_in_powers_of_ten": 2.2, "in_ωB97M-V": {"set_by": "the products' parting", "ΔH_kJ_per_mol": 417, "log10_of_the_prefactor_of_exp(−ΔH/RT)_per_s": 16.3}}, "400 °C": {"log10_of_the_rate_per_s": {"ωB97M-V": -16.1, "PBE0-D3(BJ)": -17.1, "r²SCAN-D4": -17.3, "ωB97M(2)": -16.2, "CCSD(T)": -15.4}, "spread_across_methods_in_powers_of_ten": 1.9, "in_ωB97M-V": {"set_by": "the products' parting", "ΔH_kJ_per_mol": 417, "log10_of_the_prefactor_of_exp(−ΔH/RT)_per_s": 16.3}}}, "species": [{"species": "TaCl4", "name": "tantalum tetrachloride", "formula": "Cl4Ta", "spin": "doublet", "⟨S²⟩_in_ωB97M-V": 0.752, "starts_relaxed": {"by the learned potential": 16, "by DFT, until clearly higher": 5}, "in_PBE0-D3(BJ)": {"bonds_to_the_centre": [{"ligand": "Cl", "count": 4, "distances_Å": {"Ta–Cl": 2.266}, "bond_order": 1.06, "relaxed_force_constant_N_per_m": 278, "ligand's_intrinsic_charge_e": -0.29}], "angles_degrees": {"Cl–Ta–Cl": [103, 124]}, "centre's_charge_e": {"intrinsic": 1.15, "Bader": 2.23}, "centre's_intrinsic_spin_population": 0.91, "dipole_moment_D": 0.0, "highest_filled_level_eV": -5.84, "orbital_gap_eV": 2.72, "zero_point_energy_kJ_per_mol": 12.6, "entropy_at_298_K_J_per_mol_K": 382, "strongest_harmonic_infrared_bands_[cm⁻¹,km/mol]": [[107, 7], [392, 58], [406, 204]], "atoms_Å": "Ta 0.000 0.000 0.000; Cl 0.661 -1.938 -0.971; Cl 1.082 1.975 -0.246; Cl 0.254 -0.437 2.209; Cl -1.998 0.399 -0.992"}}, {"species": "TaCl3", "name": "tantalum trichloride", "formula": "Cl3Ta", "spin": "singlet", "⟨S²⟩_in_ωB97M-V": 0.44, "spins_tried": ["singlet", "triplet"], "electronic_energies_of_other_low_spins_over_this_one_kJ_per_mol": {"triplet": {"ωB97M-V": 8.2, "PBE0-D3(BJ)": -4.2, "r²SCAN-D4": 2.1, "ωB97M(2)": 6.4}}, "starts_relaxed": {"by the learned potential": 34, "by DFT, until clearly higher": 10}, "in_PBE0-D3(BJ)": {"bonds_to_the_centre": [{"ligand": "Cl", "count": 3, "distances_Å": {"Ta–Cl": 2.247}, "bond_order": 1.11, "relaxed_force_constant_N_per_m": 217, "ligand's_intrinsic_charge_e": -0.28}], "angles_degrees": {"Cl–Ta–Cl": [115, 122, 123]}, "centre's_charge_e": {"intrinsic": 0.83, "Bader": 1.73}, "centre's_intrinsic_spin_population": 0.0, "dipole_moment_D": 0.36, "highest_filled_level_eV": -5.91, "orbital_gap_eV": 3.3, "zero_point_energy_kJ_per_mol": 8.3, "entropy_at_298_K_J_per_mol_K": 343, "strongest_harmonic_infrared_bands_[cm⁻¹,km/mol]": [[380, 133], [422, 80]], "atoms_Å": "Ta 0.000 0.000 0.000; Cl 1.040 -1.397 -1.421; Cl 0.036 2.222 -0.263; Cl -1.074 -1.008 1.697"}}, {"species": "Cl", "name": "chlorine atom", "formula": "Cl", "smiles": "[Cl]", "spin": "doublet", "⟨S²⟩_in_ωB97M-V": 0.752}], "notes_on_the_results": {"doubts": ["In ωB97M-V, TaCl3 is a mixture of spins (⟨S²⟩ is 0.44, against 0.00 for a pure singlet), and its energy isn't corrected for that.", "The methods disagree on the spin of TaCl3: the triplet is lower in PBE0-D3(BJ). Every value is for the singlet."]}, "run_times": ["search over shapes, conformers and spins, with the learned potential OrbMol-v2, 2 runs (4 to 5 atoms): 24 to 55 s each on 4 vCPUs (AMD EPYC).", "PBE0-D3(BJ) relaxations and vibrations, in the DFT code, 3 runs (1 to 5 atoms): 5 to 2,291 s each on 4 vCPUs (AMD EPYC, Intel Xeon).", "single points in four functionals, with PBE0's charges and bond orders, in the DFT code, 4 runs (1 to 5 atoms): 7 to 192 s each on 4 vCPUs (AMD EPYC, Intel Xeon).", "PBE0 single points without and with spin–orbit coupling, in the DFT code, 3 runs (2 to 5 atoms): 3 to 69 s each on 4 vCPUs (AMD EPYC).", "CCSD(T) in a triple-zeta basis, and MP2 in a quadruple-zeta one, in the DFT code (5 atoms): 214 s on 16 vCPUs (AMD EPYC).", "CCSD(T) in a triple-zeta basis, and MP2 in a quadruple-zeta one, in the DFT code (4 atoms): 31 s on 8 vCPUs (AMD EPYC).", "CCSD(T) in a triple-zeta basis, and MP2 in a quadruple-zeta one, in the DFT code (1 atoms): 4 s on 4 vCPUs (AMD EPYC).", "PBE0-D3(BJ) single points of the two unrelaxed fragments, in the DFT code (4 atoms): 53 s on 4 vCPUs (AMD EPYC)."]}